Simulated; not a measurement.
{"formula": "BiAuSe", "space_group": "P3m1", "property": "relaxed structure and formation energy", "method": {"name": "r²SCAN+rVV10", "program": "dft"}, "notes": ["A learned potential took the relaxation's first steps, and DFT finished it. No distortion of lower symmetry was looked for, except any that an order of spins or orbitals brings, so the crystal may be unstable against one.", "The values with spin–orbit coupling rest on a further run, with no atom moved. All the others leave it out. In our tests on four compounds of Pb, formation energies lay 0.12 eV per atom below measured enthalpies on average without the coupling, and 0.03 below with it.", "The hull is built from a list of measured and predicted phases of these elements, in the same method. Most of those were relaxed by a learned potential and then loosely by DFT, which in a few left the potential's cell as it was.", "In our tests the cohesive energies of 22 transition metals missed by 0.4 eV per atom on average, and a compound carries its elements' errors in proportion.", "Without spin–orbit coupling, which lowers free atoms of Tl, Pb, Bi and Po, the cohesive energy is too high.", "The states at the Fermi level are averaged over about 0.1 eV.", "The formation energy is relative to rhombohedral Bi, fcc Au and trigonal Se.", "Our list of phases has no other structure of this formula, so none was compared."], "values": {"formation_energy_eV_per_atom": -0.152, "energy_above_hull_meV_per_atom": 93, "cohesive_energy_eV_per_atom": 3.17, "band_gap_eV": 0.0, "states_at_fermi_level_per_eV_per_atom": 0.28, "unenhanced_sommerfeld_coefficient_mJ_per_K2_per_mol_of_atoms": 0.66, "density_g_per_cm3": 11.14, "volume_Å3_per_atom": 24.09, "magnetic_order": "none", "formation_energy_with_spin_orbit_eV_per_atom": -0.112, "band_gap_with_spin_orbit_eV": 0.0, "states_at_fermi_level_with_spin_orbit_per_eV_per_atom": 0.32, "dimensions_of_bonding": 3, "is_polar": true, "nearest_neighbours_Å": {"Au–Se": 2.75, "Bi–Au": 2.85}, "neighbours": {"Bi": "3 Au at 2.85 Å and 3 Se at 3.09 Å", "Au": "3 Se at 2.75 Å and 3 Bi at 2.85 Å", "Se": "3 Au at 2.75 Å and 3 Bi at 3.09 Å [SeAu₃Bi₃ octahedron, angles 82 to 95°]"}, "lowest_mixture_of_other_formulas": [{"formula": "Bi2Se3", "space_group": "R-3m", "share_of_atoms": 0.556, "formation_energy_eV_per_atom": -0.439, "structure_is_from": "the Materials Project"}, {"formula": "AuBi", "space_group": "P6_3/mmc", "share_of_atoms": 0.222, "formation_energy_eV_per_atom": -0.004, "structure_is_from": "Alexandria"}, {"formula": "Au", "share_of_atoms": 0.222}], "energy_above_that_mixture_meV_per_atom": 93}, "structure": {"cell": {"a": 4.061, "c": 5.06}, "sites": [["Bi", "1a", 0, 0, 0], ["Au", "1b", "1/3", "2/3", 0.3203], ["Se", "1c", "2/3", "1/3", 0.6032]], "relaxed_in": "r²SCAN+rVV10", "before_relaxation": {"source": "a calculated one from the Alexandria database", "space_group": "P3m1", "cell": {"a": 4.137, "c": 5.075}, "sites": [["Bi", "1a", 0, 0, 0], ["Au", "1b", "1/3", "2/3", 0.3256], ["Se", "1c", "2/3", "1/3", 0.6112]]}}, "notes_on_the_results": {"notes": ["Through its 3 Se, Bi shares edges with 3 Au, and corners with 6 Bi (Bi–Se–Bi 82°) and 3 Au. Through its 3 Se, Au shares edges with 3 Bi, and corners with 3 Bi and 6 Au (Au–Se–Au 95°).", "No lower state came from starting with parallel spins.", "Its electrons could fill whole bands, but these overlap the next by at least 1.82 eV."], "on_the_method": {"known_error": "On compounds with a large volume per atom in our tests, it missed measured formation enthalpies by 0.06 eV per atom and volumes by 1.7% on average. Its competing phases and elements may have used any of our builds. Put on one zero, their energies agreed within 0.13 meV per atom in nine of ten, but about one magnetic run in fifty ended in another state."}}, "run_times": {"relaxation_and_ground_state": ["The learned potential PET-MAD, first guess at the structure, which DFT may not use (3 atoms): 17 s on 4 vCPUs (AMD EPYC).", "r²SCAN+rVV10 single point, 4 runs (3 atoms): from 8 s (525 k-points, light settings) to 15 s (525 k-points, spin-polarised, light settings) on 4 vCPUs (Intel Xeon), summing to 48 s.", "r²SCAN+rVV10 relaxation (3 atoms, 486 k-points, 6 steps): 19 s on 4 vCPUs (Intel Xeon).", "r²SCAN+rVV10 relaxation (3 atoms, 3,328 k-points, 5 steps): 18 s on 16 vCPUs (Intel Xeon).", "r²SCAN+rVV10 single point with band energies (3 atoms, 800 k-points, bands at 359 k-points): 22 s on 4 vCPUs (Intel Xeon).", "r²SCAN+rVV10 single point with density of states (3 atoms, 2,304 k-points): 33 s on 4 vCPUs (Intel Xeon).", "r²SCAN+rVV10+SOC single point with density of states (3 atoms, 2,304 k-points): 18 s on 16 vCPUs (AMD EPYC).", "Together these used 19 vCPU-minutes."]}}